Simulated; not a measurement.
{"series": "HI*, on the clean faces of conductors", "what_changes": "the face", "about": "These values are gathered from the members' own records, and the series may have further members that aren't given here. A pair of members is compared in the methods that have both. The methods disagree on it if two put it in opposite orders, each by more than any stated margin, and it's otherwise too close to tell if one is within that margin. Signs are counted likewise. A percentage is null where the mean size is within the margin. Agreement between methods doesn't show that they're right.", "quantities": [{"quantity": "the energy of HI(g) → HI*, in eV", "methods_and_checks": ["Plane-wave PAW DFT. rev-vdW-DF2 made the structures and vibrations, from starts that learned potentials proposed, and r²SCAN+rVV10, optB88-vdW and RPBE are single points on those structures. optB88-vdW is close kin to rev-vdW-DF2, so their agreement shows little, and RPBE has no dispersion, so it binds large fragments too weakly. A star marks what is adsorbed. Each fragment is alone in its cell on a clean face, where a film that grows is crowded and rough. Energies are electronic, with no zero-point energy unless they say so. Against 9 binding energies of H, O and small molecules on Ru, Rh and Ir, derived from measurements, the mean absolute error was 0.33 eV (29% of the mean size) in rev-vdW-DF2, 0.49 (43%) in r²SCAN+rVV10, 0.33 (29%) in optB88-vdW and 0.29 (25%) in RPBE. In rev-vdW-DF2, all of them were too strong. RPBE's error is mostly that of NH₃ and two alkanes, which it binds too weakly or not at all. In rev-vdW-DF2, 7 differences between them of over 0.2 eV (0.61 on average) were 25% off, and 100% had the right sign. So rev-vdW-DF2 missed our pass mark (0.2 eV and 25%, with differences under 50% off and 85% right in sign). Trends between faces are barely tested. No measured case had a halogen, a precursor or a large ligand, or was on Mo or a compound."], "members": [{"member": "Al₃Sc(111)", "rev-vdW-DF2": -0.53, "r²SCAN+rVV10": -0.53, "optB88-vdW": -0.56, "RPBE": -0.1}, {"member": "Al₃Ta(110)", "note": "In DFT 2 of its 5 starts didn't stay whole, and the lowest of those became H* + I*, so this minimum may be a high and short-lived one, whose energy is no guide to how strongly the face binds it.", "rev-vdW-DF2": -0.33, "r²SCAN+rVV10": -0.31, "optB88-vdW": -0.36, "RPBE": 0.01}, {"member": "Al₃Ti(110)", "note": "In DFT 2 of its 5 starts didn't stay whole, and the lowest of those became H* + I*, so this minimum may be a high and short-lived one, whose energy is no guide to how strongly the face binds it.", "rev-vdW-DF2": -0.3, "r²SCAN+rVV10": -0.28, "optB88-vdW": -0.34, "RPBE": 0.02}, {"member": "Co(0001)", "rev-vdW-DF2": -0.6, "r²SCAN+rVV10": -0.7, "optB88-vdW": -0.57, "RPBE": 0.06}, {"member": "CoAl(110)", "rev-vdW-DF2": -0.66, "r²SCAN+rVV10": -0.77, "optB88-vdW": -0.63, "RPBE": -0.14}, {"member": "CoSi(100)", "rev-vdW-DF2": -0.77, "r²SCAN+rVV10": -0.86, "optB88-vdW": -0.77, "RPBE": -0.26}, {"member": "CoSi₂(110)", "note": "In DFT 1 of its 5 starts didn't stay whole, and the lowest of those became H* + I*, so this minimum may be a high and short-lived one, whose energy is no guide to how strongly the face binds it.", "rev-vdW-DF2": -0.53, "r²SCAN+rVV10": -0.58, "optB88-vdW": -0.57, "RPBE": -0.09}, {"member": "CoSi₂(111)", "note": "In DFT 1 of its 5 starts didn't stay whole, and the lowest of those became H* + I*, so this minimum may be a high and short-lived one, whose energy is no guide to how strongly the face binds it.", "rev-vdW-DF2": -0.3, "r²SCAN+rVV10": -0.28, "optB88-vdW": -0.34, "RPBE": 0.06}, {"member": "CsCl-type RuSi(110)", "rev-vdW-DF2": -0.56, "r²SCAN+rVV10": -0.65, "optB88-vdW": -0.55, "RPBE": -0.01}, {"member": "Cu(111)", "rev-vdW-DF2": -0.33, "r²SCAN+rVV10": -0.46, "optB88-vdW": -0.36, "RPBE": 0.16}, {"member": "D0₂₃-ZrAl₃(110)", "note": "In DFT 1 of its 6 starts didn't stay whole, and the lowest of those became H* + I*, so this minimum may be a high and short-lived one, whose energy is no guide to how strongly the face binds it.", "rev-vdW-DF2": -0.38, "r²SCAN+rVV10": -0.36, "optB88-vdW": -0.41, "RPBE": -0.03}, {"member": "HfSi(210)", "rev-vdW-DF2": -0.74, "r²SCAN+rVV10": -0.78, "optB88-vdW": -0.76, "RPBE": -0.27}, {"member": "Ir(111)", "note": "In DFT 2 of its 4 starts didn't stay whole, and the lowest of those became H* + I*, so this minimum may be a high and short-lived one, whose energy is no guide to how strongly the face binds it.", "rev-vdW-DF2": -0.71, "r²SCAN+rVV10": -0.86, "optB88-vdW": -0.7, "RPBE": -0.08}, {"member": "IrAl(110)", "rev-vdW-DF2": -0.62, "r²SCAN+rVV10": -0.76, "optB88-vdW": -0.59, "RPBE": -0.1}, {"member": "IrSi(011)", "note": "In DFT 3 of its 6 starts didn't stay whole, and the lowest of those became H* + I*, so this minimum may be a high and short-lived one, whose energy is no guide to how strongly the face binds it.", "rev-vdW-DF2": -0.43, "r²SCAN+rVV10": -0.48, "optB88-vdW": -0.44, "RPBE": 0.12}, {"member": "MnP-type RhSi(011)", "note": "In DFT 1 of its 6 starts didn't stay whole, and the lowest of those became H* + I*, so this minimum may be a high and short-lived one, whose energy is no guide to how strongly the face binds it.", "rev-vdW-DF2": -0.47, "r²SCAN+rVV10": -0.51, "optB88-vdW": -0.5, "RPBE": 0.07}, {"member": "Mo(110)", "note": "In DFT 1 of its 5 starts didn't stay whole, and the lowest of those became H* + I*, so this minimum may be a high and short-lived one, whose energy is no guide to how strongly the face binds it.", "rev-vdW-DF2": -0.91, "r²SCAN+rVV10": -1.01, "optB88-vdW": -0.89, "RPBE": -0.32}, {"member": "Mo(111)", "rev-vdW-DF2": -0.8, "r²SCAN+rVV10": -0.92, "optB88-vdW": -0.76, "RPBE": -0.19}, {"member": "Mo(321)", "rev-vdW-DF2": -0.97, "r²SCAN+rVV10": -1.07, "optB88-vdW": -0.96, "RPBE": -0.42}, {"member": "Mo₃Si(110)", "note": "In DFT 1 of its 4 starts didn't stay whole, and the lowest of those became H* + I*, so this minimum may be a high and short-lived one, whose energy is no guide to how strongly the face binds it.", "rev-vdW-DF2": -0.54, "r²SCAN+rVV10": -0.56, "optB88-vdW": -0.55, "RPBE": -0.03}, {"member": "Mo₅Si₃(110)", "note": "In DFT 1 of its 5 starts didn't stay whole, and the lowest of those became H* + I*, so this minimum may be a high and short-lived one, whose energy is no guide to how strongly the face binds it.", "rev-vdW-DF2": -0.52, "r²SCAN+rVV10": -0.57, "optB88-vdW": -0.49, "RPBE": 0.12}, {"member": "NbSi₂(10-12)", "rev-vdW-DF2": -0.38, "r²SCAN+rVV10": -0.39, "optB88-vdW": -0.38, "RPBE": 0.09}, {"member": "Ni(111)", "note": "In DFT 2 of its 4 starts didn't stay whole, and the lowest of those became H* + I*, so this minimum may be a high and short-lived one, whose energy is no guide to how strongly the face binds it.", "rev-vdW-DF2": -0.61, "r²SCAN+rVV10": -0.66, "optB88-vdW": -0.59, "RPBE": 0.05}, {"member": "NiAl(100)", "note": "In DFT 4 of its 5 starts didn't stay whole, and the lowest of those became H* + I*, so this minimum may be a high and short-lived one, whose energy is no guide to how strongly the face binds it.", "rev-vdW-DF2": -0.31, "r²SCAN+rVV10": -0.29, "optB88-vdW": -0.34, "RPBE": 0.02}, {"member": "NiAl(110)", "note": "In DFT 1 of its 5 starts didn't stay whole, and the lowest of those became H* + I*, so this minimum may be a high and short-lived one, whose energy is no guide to how strongly the face binds it.", "rev-vdW-DF2": -0.36, "r²SCAN+rVV10": -0.37, "optB88-vdW": -0.4, "RPBE": 0.03}, {"member": "NiSi(010)", "rev-vdW-DF2": -0.43, "r²SCAN+rVV10": -0.47, "optB88-vdW": -0.44, "RPBE": 0.09}, {"member": "NiSi(111)", "note": "In DFT 3 of its 5 starts didn't stay whole, and the lowest of those became H* + I*, so this minimum may be a high and short-lived one, whose energy is no guide to how strongly the face binds it.", "rev-vdW-DF2": -0.39, "r²SCAN+rVV10": -0.41, "optB88-vdW": -0.42, "RPBE": 0.06}, {"member": "NiSi₂(111)", "note": "In DFT 3 of its 5 starts didn't stay whole, and the lowest of those became H* + I*, so this minimum may be a high and short-lived one, whose energy is no guide to how strongly the face binds it.", "rev-vdW-DF2": -0.28, "r²SCAN+rVV10": -0.27, "optB88-vdW": -0.32, "RPBE": 0.07}, {"member": "Ni₂Al₃(10-11)", "note": "In DFT 2 of its 5 starts didn't stay whole, and the lowest of those became H* + I*, so this minimum may be a high and short-lived one, whose energy is no guide to how strongly the face binds it.", "rev-vdW-DF2": -0.44, "r²SCAN+rVV10": -0.4, "optB88-vdW": -0.46, "RPBE": -0.06}, {"member": "Pt(111)", "note": "In DFT 3 of its 4 starts didn't stay whole, and the lowest of those became H* + I*, so this minimum may be a high and short-lived one, whose energy is no guide to how strongly the face binds it.", "rev-vdW-DF2": -0.72, "r²SCAN+rVV10": -0.88, "optB88-vdW": -0.72, "RPBE": -0.09}, {"member": "PtSi(011)", "note": "In DFT 3 of its 5 starts didn't stay whole, and the lowest of those became H* + I*, so this minimum may be a high and short-lived one, whose energy is no guide to how strongly the face binds it.", "rev-vdW-DF2": -0.28, "r²SCAN+rVV10": -0.31, "optB88-vdW": -0.34, "RPBE": 0.12}, {"member": "Rh(111)", "note": "In DFT 1 of its 2 starts didn't stay whole, and the lowest of those became H* + I*, so this minimum may be a high and short-lived one, whose energy is no guide to how strongly the face binds it.", "rev-vdW-DF2": -0.76, "r²SCAN+rVV10": -0.9, "optB88-vdW": -0.77, "RPBE": -0.15}, {"member": "RhAl(110)", "note": "In DFT 1 of its 5 starts didn't stay whole, and the lowest of those became H* + I*, so this minimum may be a high and short-lived one, whose energy is no guide to how strongly the face binds it.", "rev-vdW-DF2": -0.65, "r²SCAN+rVV10": -0.76, "optB88-vdW": -0.64, "RPBE": -0.14}, {"member": "Ru(0001)", "note": "In DFT 2 of its 3 starts didn't stay whole, and the lowest of those became H* + I*, so this minimum may be a high and short-lived one, whose energy is no guide to how strongly the face binds it.", "rev-vdW-DF2": -0.78, "r²SCAN+rVV10": -0.9, "optB88-vdW": -0.77, "RPBE": -0.17}, {"member": "RuAl(100)", "rev-vdW-DF2": -0.37, "r²SCAN+rVV10": -0.35, "optB88-vdW": -0.4, "RPBE": -0.03}, {"member": "ScSi(010)", "rev-vdW-DF2": -0.7, "r²SCAN+rVV10": -0.7, "optB88-vdW": -0.73, "RPBE": -0.23}, {"member": "TaSi₂(10-12)", "rev-vdW-DF2": -0.33, "r²SCAN+rVV10": -0.33, "optB88-vdW": -0.38, "RPBE": 0.04}, {"member": "TiN(100)", "rev-vdW-DF2": -0.37, "r²SCAN+rVV10": -0.43, "optB88-vdW": -0.43, "RPBE": 0.07}, {"member": "TiSi(210)", "rev-vdW-DF2": -0.67, "r²SCAN+rVV10": -0.69, "optB88-vdW": -0.7, "RPBE": -0.19}, {"member": "Ti₅Si₃(0001)", "note": "It has no spin in r²SCAN+rVV10, which would make the slab a stronger magnet. Its energy includes rev-vdW-DF2's change with spin less the clean slab's, of -0.01 eV. It had the program's warning on its electronic state: unconfirmed state. In DFT 1 of its 3 starts didn't stay whole, and the lowest of those became H* + I*, so this minimum may be a high and short-lived one, whose energy is no guide to how strongly the face binds it.", "rev-vdW-DF2": -0.86, "r²SCAN+rVV10": -0.87, "optB88-vdW": -0.83, "RPBE": -0.24}, {"member": "W(110)", "rev-vdW-DF2": -0.84, "r²SCAN+rVV10": -0.99, "optB88-vdW": -0.79, "RPBE": -0.26}, {"member": "ZrSi₂(021)", "rev-vdW-DF2": -0.49, "r²SCAN+rVV10": -0.47, "optB88-vdW": -0.5, "RPBE": 0.02}, {"member": "hexagonal MoSi₂(10-11)", "note": "In DFT 3 of its 5 starts didn't stay whole, and the lowest of those became H* + I*, so this minimum may be a high and short-lived one, whose energy is no guide to how strongly the face binds it.", "rev-vdW-DF2": -0.32, "r²SCAN+rVV10": -0.32, "optB88-vdW": -0.36, "RPBE": 0.08}, {"member": "tetragonal MoSi₂(110)", "rev-vdW-DF2": -0.81, "r²SCAN+rVV10": -0.83, "optB88-vdW": -0.81, "RPBE": -0.25}, {"member": "tetragonal MoSi₂(112)", "note": "In DFT 4 of its 5 starts didn't stay whole, and the lowest of those became H* + I*, so this minimum may be a high and short-lived one, whose energy is no guide to how strongly the face binds it.", "rev-vdW-DF2": -0.33, "r²SCAN+rVV10": -0.34, "optB88-vdW": -0.37, "RPBE": 0.06}, {"member": "tetragonal WSi₂(112)", "note": "In DFT 4 of its 5 starts didn't stay whole, and the lowest of those became H* + I*, so this minimum may be a high and short-lived one, whose energy is no guide to how strongly the face binds it.", "rev-vdW-DF2": -0.34, "r²SCAN+rVV10": -0.36, "optB88-vdW": -0.37, "RPBE": 0.03}, {"member": "β-Mo₂N(001)", "rev-vdW-DF2": -0.82, "r²SCAN+rVV10": -0.87, "optB88-vdW": -0.82, "RPBE": -0.15}, {"member": "γ-TiAl(110)", "rev-vdW-DF2": -0.29, "r²SCAN+rVV10": -0.27, "optB88-vdW": -0.33, "RPBE": 0.02}, {"member": "δ-Ni₂Si(100)", "rev-vdW-DF2": -0.76, "r²SCAN+rVV10": -0.87, "optB88-vdW": -0.77, "RPBE": -0.33}, {"member": "ε-TaN(10-11)", "note": "In DFT 1 of its 5 starts didn't stay whole, and the lowest of those became H* + I*, so this minimum may be a high and short-lived one, whose energy is no guide to how strongly the face binds it.", "rev-vdW-DF2": -1.12, "r²SCAN+rVV10": -1.23, "optB88-vdW": -1.15, "RPBE": -0.52}, {"member": "η₂-CuAl(001)", "note": "In DFT 1 of its 3 starts didn't stay whole, and the lowest of those became H* + I*, so this minimum may be a high and short-lived one, whose energy is no guide to how strongly the face binds it.", "rev-vdW-DF2": -0.38, "r²SCAN+rVV10": -0.38, "optB88-vdW": -0.42, "RPBE": 0.02}, {"member": "θ-CuAl₂(001)", "note": "In DFT 1 of its 5 starts didn't stay whole, and the lowest of those became H* + I*, so this minimum may be a high and short-lived one, whose energy is no guide to how strongly the face binds it.", "rev-vdW-DF2": -0.33, "r²SCAN+rVV10": -0.31, "optB88-vdW": -0.36, "RPBE": 0.0}, {"member": "θ-CuAl₂(101)", "note": "In DFT 1 of its 5 starts didn't stay whole, and the lowest of those became H* + I*, so this minimum may be a high and short-lived one, whose energy is no guide to how strongly the face binds it.", "rev-vdW-DF2": -0.3, "r²SCAN+rVV10": -0.29, "optB88-vdW": -0.34, "RPBE": 0.07}], "agreement": {"margin": 0.05, "all methods but RPBE": {"on_each_member's_sign": {"agree": 53, "disagree": 0}, "on_each_pair's_order": {"agree": 1040, "disagree": 9, "too_close_to_tell": 329}}, "all methods": {"on_each_member's_sign": {"agree": 23, "disagree": 15, "too_close_to_tell": 15}, "on_each_pair's_order": {"agree": 810, "disagree": 120, "too_close_to_tell": 448}}, "r²SCAN+rVV10 against rev-vdW-DF2": {"on_each_member's_sign": {"agree": 53, "disagree": 0}, "on_each_pair's_order": {"agree": 1080, "disagree": 2, "too_close_to_tell": 296}, "mean_difference": -0.0451, "mean_absolute_difference_as_percent_of_the_mean_size": 10.0, "mean_absolute_difference_in_changes_between_members_as_percent_of_their_mean_size": 26.7}, "optB88-vdW against rev-vdW-DF2": {"on_each_member's_sign": {"agree": 53, "disagree": 0}, "on_each_pair's_order": {"agree": 1081, "disagree": 0, "too_close_to_tell": 297}, "mean_difference": -0.0138, "mean_absolute_difference_as_percent_of_the_mean_size": 4.8, "mean_absolute_difference_in_changes_between_members_as_percent_of_their_mean_size": 12.6}, "RPBE against rev-vdW-DF2": {"on_each_member's_sign": {"agree": 23, "disagree": 15, "too_close_to_tell": 15}, "on_each_pair's_order": {"agree": 858, "disagree": 64, "too_close_to_tell": 456}, "mean_difference": 0.482, "mean_absolute_difference_as_percent_of_the_mean_size": 88.6, "mean_absolute_difference_in_changes_between_members_as_percent_of_their_mean_size": 50.5}}}]}